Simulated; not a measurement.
{"formula": "C20H14O2", "space_group": "P-1", "property": "orbital make-up of the electronic states", "method": {"name": "r²SCAN+rVV10, with Löwdin's projections of the states", "program": "our DFT code", "known_error": "In our tests on 61 crystals, our DFT code and VASP agreed within 0.05 eV on a centre and 1 point on a share nine times in ten, but another choice of orbitals often changes a share by 10 to 60% of itself, and typically moves a centre by 0.1 eV, or by 0.3 for an early metal's d and 0.7 for a metal's p."}, "notes": ["Our DFT code projects the states on free atoms' orbitals, made orthogonal by Löwdin's method, and our own script averages over energy, so counts and shares are approximate.", "A shell's centre is the mean energy of the middle 80% of its filled states, over all its element's atoms, and its marks are the means around their 10% and 90% points. Its count includes its share of the bonds, so a formally empty shell has one too.", "Energies are from the valence-band top, and states are counted down to −12 eV. A shell may have gaps between its marks, so its centre is a mean and needn't be a level. Weight in a distant band can pull a mark far out, and the centre too.", "The shares of the highest filled and the lowest empty state are means over any states that are degenerate with them. Those within 0.3 eV can differ, since a flatter band nearby can outweigh that state.", "The rest of the states lies in shells that aren't named, such as most elements' outer s, or in no orbital, as between the atoms.", "The remaining notes are on the crystal's structure and ground state.", "In a crystal of molecules, the gap in r²SCAN+rVV10 was typically 35 to 45% narrower than by G₀W₀ in our tests."], "caution": "Some of these results are doubtful; see the notes after them.", "values": {"filled_shells": {"C 2p": {"electrons_per_atom": 2.8, "centre_eV": -5.08, "lower_mark_eV": -9.8, "upper_mark_eV": -1.3}, "H 1s": {"electrons_per_atom": 0.7, "centre_eV": -6.2, "lower_mark_eV": -10.2, "upper_mark_eV": -3.1}, "O 2p": {"electrons_per_atom": 4.7, "centre_eV": -4.87, "lower_mark_eV": -9.3, "upper_mark_eV": -2.0}}, "shares_within_0.3_eV_of_the_valence_band_top_percent": {"C 2p": 97, "O 2p": 1, "H 1s": 1, "the rest": 1}, "shares_within_0.3_eV_of_the_conduction_band_bottom_percent": {"C 2p": 95, "H 1s": 1, "the rest": 3}, "shares_of_the_highest_filled_state_percent": {"C 2p": 98, "H 1s": 1, "the rest": 1}, "shares_of_the_lowest_empty_state_percent": {"C 2p": 96, "H 1s": 1, "the rest": 3}}, "structure": {"cell": {"a": 4.054, "b": 9.27, "c": 17.951, "alpha": 78.4, "beta": 84.47, "gamma": 77.08}, "sites": [["C", "2i", 0.0274, 0.1756, 0.3604], ["C", "2i", 0.0097, 0.9336, 0.682], ["C", "2i", 0.0279, 0.15, 0.7715], ["C", "2i", 0.0761, 0.0918, 0.2392], ["C", "2i", 0.0817, 0.978, 0.1959], ["C", "2i", 0.1119, 0.1638, 0.0762], ["C", "2i", 0.1433, 0.3018, 0.3265], ["C", "2i", 0.1252, 0.0691, 0.6474], ["C", "2i", 0.14, 0.1755, 0.6935], ["C", "2i", 0.1656, 0.2308, 0.2021], ["C", "2i", 0.1955, 0.2692, 0.1218], ["C", "2i", 0.2107, 0.3348, 0.2464], ["C", "2i", 0.236, 1.0015, 0.1161], ["C", "2i", 0.2293, 0.101, 0.5697], ["C", "2i", 0.2553, 0.3079, 0.6606], ["C", "2i", 0.2823, 0.4036, 0.0874], ["C", "2i", 0.3115, 0.4685, 0.2097], ["C", "2i", 0.3488, 0.502, 0.1315], ["C", "2i", 0.3406, 0.2316, 0.5388], ["C", "2i", 0.353, 0.3364, 0.5845], ["H", "2i", 0.0258, 0.2353, 0.8051], ["H", "2i", 0.03, 0.8426, 0.5788], ["H", "2i", 0.1652, 0.8156, 0.9261], ["H", "2i", 0.1179, 0.1534, 0.9685], ["H", "2i", 0.1777, 0.3816, 0.3603], ["H", "2i", 0.2262, 0.0212, 0.5333], ["H", "2i", 0.2636, 0.3876, 0.6967], ["H", "2i", 0.2985, 0.4323, 0.0258], ["H", "2i", 0.3713, 0.8704, 0.0403], ["H", "2i", 0.3545, 0.5455, 0.2441], ["H", "2i", 0.4251, 0.6055, 0.1037], ["H", "2i", 0.421, 0.2526, 0.4789], ["H", "2i", 0.4432, 0.4385, 0.5602], ["H", "2i", 0.5121, 0.9843, 0.1199], ["O", "2i", 0.1717, 0.8963, 0.075], ["O", "2i", 0.254, 0.1901, 0.0003]], "relaxed_in": "r²SCAN+rVV10", "starting_structure": "a measured one from the Crystallography Open Database"}, "ground_state": {"method": "r²SCAN+rVV10", "program": "our DFT code", "energy_above_hull_meV_per_atom": 155, "magnetic_order": "none"}, "notes_on_the_results": {"notes": ["What a shell has below the lowest energy that is counted, as in the 2s bands of N, O and F, is left out, so its count can be short. That limit may run through a band here, so the marks and centres of H 1s may depend on it.", "The remaining notes are on the crystal's structure and ground state.", "Its volume ends 6% smaller than in the measured structure from which it began. The calculation leaves out thermal and zero-point expansion."]}, "run_times": {"this_property": ["Our DFT code, r²SCAN+rVV10 single point with density of states (72 atoms, 63 k-points, 392-point k-mesh for the density of states): 7.1 min on 16 vCPUs (Intel Xeon)."]}}